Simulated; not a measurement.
{"formula": "BaZr2F10", "space_group": "C2/c", "property": "point defect", "of": {"defect": "Zr on Ba's site"}, "method": {"name": "r²SCAN supercell at one k-point, searched from several starting structures in PBEsol, corrected for its size, and set against HSE06's band edges", "program": "VASP 6.6.1, with our DFT code for the band edges and the permittivity, and pydefect 0.10.1 for the correction"}, "notes": ["Charges from +2 to −2 were calculated, in a supercell of 78 atoms whose images lie 11.5 Å apart. There, at one mean-value k-point, away from Γ, VASP relaxed 26 defect structures with PBEsol, and then, with r²SCAN, the best at each charge that the defect held. A relaxation stops, often at its first step in the second functional, once it is predicted to gain under 4 meV more in the first or 8 meV in the second, and that gain is counted. One that runs out of steps may have up to 50 meV left. The size correction (after Kumagai and Oba) uses a static permittivity of 7.5 to 8.8 by axis.", "Only the nearest neighbours are listed, so longer bonds may be left out.", "The remaining notes are on the crystal's structure and ground state.", "The gap of a halide in r²SCAN is typically 25 to 35% too narrow, by our tests."], "caution": "Some of these results are doubtful; see the notes after them.", "structure": {"cell": {"a": 6.074, "b": 15.644, "c": 8.779, "beta": 106.65}, "sites": [["Ba", "4e", 0, 0.0699, 0.25], ["Zr", "8f", 0.1874, 0.3447, 0.0972], ["F", "4e", 0, 0.2988, 0.25], ["F", "4e", 0, 0.7987, 0.25], ["F", "8f", 0.1121, 0.3602, 0.5636], ["F", "8f", 0.1487, 0.2068, 0.0701], ["F", "8f", 0.194, 0.0552, 1.0001], ["F", "8f", 0.2412, 0.4328, 0.2663]], "relaxed_in": "r²SCAN", "starting_structure": "a measured one from the Crystallography Open Database"}, "values": {"stable_charges": null, "transition_levels": null, "formation_energy_with_fermi_level_at_valence_band_top_eV": null, "formation_energy_with_fermi_level_in_mid_gap_eV": null}, "ground_state": {"method": "r²SCAN", "program": "our DFT code", "energy_above_hull_meV_per_atom": 14, "magnetic_order": "none"}, "notes_on_the_results": {"notes": ["The band edges are HSE06's, by our DFT code, 8.3 eV apart. Aligned by the mean electrostatic potential, HSE06's valence-band top lies 1.04 eV below r²SCAN's, and its conduction-band bottom 0.49 eV above r²SCAN's, whose gap is 6.77 eV with the supercell's settings. Unless it is said below, a deep level stays put while those edges move, so its depth changes by that edge's shift.", "The defect's levels aren't settled, since at a charge of +2 the whole cell rearranged. Started from the same rearrangement, the perfect supercell gains nothing that matters in PBEsol, so the rearrangement is the defect's own, and reaches too far for this cell.", "The study goes on without counting those runs of the defect, so none of the numbers below is settled. As the Fermi level rises through the gap, the defect's charge goes from +2 to +1, then 0, then −1. (+2/+1) lies 6.46 eV above the valence-band top and 1.83 eV below the conduction-band bottom. (+1/0) lies 6.66 eV above the valence-band top and 1.64 eV below the conduction-band bottom. (0/−1) lies 7.52 eV above the valence-band top and 0.77 eV below the conduction-band bottom.", "At a charge of +2, it has 6 F at 1.87 to 2.13 Å, where Ba had 10 F at 2.69 to 2.95 Å (of which 4 F are now 3.17 to 3.79 Å away), and lies 0.9 Å off the site, and one F atom has moved 1.8 Å towards the defect's site. At a charge of +1, with one unpaired electron and 87% of the atoms' spin on one Zr, it has 7 F at 1.92 to 3.14 Å, where Ba had 10 F at 2.69 to 2.95 Å (of which 3 F are now 3.44 to 3.71 Å away), and lies 0.8 Å off the site, and one F atom has moved 1.5 Å towards the defect's site. At a charge of 0, it has 7 F at 2.09 to 2.57 Å, where Ba had 10 F at 2.69 to 2.95 Å (of which 3 F are now 3.37 to 3.91 Å away), and lies 0.9 Å off the site, and 5 F atoms have moved 0.7 to 0.9 Å off their sites. At a charge of −1, with one unpaired electron and 89% of the atoms' spin on one Zr, it has 6 F at 2.09 to 2.74 Å, where Ba had 10 F at 2.69 to 2.95 Å (of which 4 F are now 3.47 to 4.03 Å away), and lies 1.1 Å off the site, and 3 F atoms have moved 0.6 to 0.8 Å off their sites.", "Formation energy, not settled: −2.89 eV with the Fermi level in mid-gap (−11.19 eV at the valence-band top and 1.16 eV at the conduction-band bottom), under the conditions of growth that favour the defect most, with chemical potentials, counted from the elements at 0 K, of 0.00 eV for Zr and −3.05 eV for Ba, in equilibrium with elemental Zr, solid ZrF₄ from the Materials Project and solid BaZrF₆ from the Materials Project. Under the conditions that favour it least, it costs 7.93 eV more. Where the energy is below zero, the defect would form until it had moved the Fermi level. These energies put the crystal 14 meV per atom above its competing phases of other formulas, which is within the functional's error, so it is taken as level with them, which narrows the chemical potentials' range or fixes them.", "At a charge of +1 the defect can capture a hole from the valence-band top, which frees 6.46 eV. Its luminescence isn't settled, since its levels aren't, so these numbers are only for information. The atoms then move, by 3.6 amu^½ Å in mass-weighted distance, and give 1.56 eV to phonons, so the emission peaks at 4.91 eV. Of that relaxation, 0.60 eV is the correction for the cell's size, mostly for the ions' polarisation beyond it. The motion and its forces are only those within the cell. By the forces that set off that motion, the phonons' mean energy is 59 meV, and so the Huang–Rhys factor is 27. That makes the band 0.71 eV wide at half its height in the cold, and 0.79 eV at 300 K. The two states' parabolas cross 3.9 eV up, which is the classical barrier to capture without light. Any error in HSE06's gap passes into these energies.", "At a charge of +2 at least one starting structure didn't settle, or rearranged the whole cell, and is left out. Where Zr has a partly filled d or f shell, its levels are less sure, since r²SCAN misplaces such a shell.", "These further numbers aren't settled. Another state at a charge of +2 isn't counted, since the whole cell rearranged. If it is counted, then by r²SCAN's own states, at +2, +1, 0, −1 and −2, (+2/0) lies 1.53 eV below the conduction-band bottom. The formation energy in mid-gap is then −3.29 eV, under the conditions of growth that favour the defect most."], "on_the_method": {"known_error": "This sort of defect wasn't checked systematically, but donors' levels deeper than 0.1 eV were 0.4 eV from measured ones on average, and anion vacancies' 0.6 eV; formation energies were 0.5 eV off for Schottky and Frenkel pairs, nearly all in halides, and a like calculation of neutral oxygen vacancies was 0.8 eV off."}}, "run_times": {"this_property": ["Our DFT code, r²SCAN single point (26 atoms, 24 k-points): 19 s on 4 vCPUs (AMD EPYC).", "Our DFT code, HSE06 single point with band energies (26 atoms, 12 k-points, bands at 2 k-points): 95 s on 16 vCPUs (AMD EPYC).", "Our DFT code, r²SCAN single point with band energies (26 atoms, 60 k-points, bands at 4 k-points): 10 s on 16 vCPUs (AMD EPYC).", "Our DFT code, r²SCAN DFPT Γ-point phonons, permittivity and Born charges with their ground state (26 atoms, 24 k-points, further k-points of its own for the field's response): 78 s on 16 vCPUs (AMD EPYC).", "pydefect, finite-size charge corrections, 26 runs: 2 to 3 s each on 4 vCPUs, summing to 58 s.", "Its runs, timed or not, include those on the perfect crystal, and any on an element, but not those behind its hull of competing phases."]}}